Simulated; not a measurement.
{"formula": "Cs2CaH2F2", "space_group": "I4/mmm", "property": "band gap", "method": {"name": "HSE06, without phonons or spin–orbit coupling, but for the values that name the coupling", "program": "dft"}, "notes": ["HSE06's band edges were sought on its k-mesh, at points where the ground state's bands lie at or near their edges, and where its own levels pointed to a narrower gap. So a place that symmetry doesn't fix is usually taken from those bands, and is only rough.", "Coordinates of k are in the reciprocal axes of the conventional cell."], "values": {"band_gap_eV": 4.57, "gap_type": "direct", "valence_top_at": "near k = (0.5, 0, 0)", "conduction_bottom_at": "near k = (0.5, 0, 0)", "least_direct_gap_eV": 4.57, "band_gap_with_spin_orbit_eV": 4.57}, "structure": {"cell": {"a": 4.535, "c": 15.386}, "sites": [["Cs", "4e", 0, 0, 0.3551], ["Ca", "2a", 0, 0, 0], ["H", "4e", 0, 0, 0.1497], ["F", "4c", 0, 0.5, 0]], "relaxed_in": "r²SCAN", "starting_structure": "a calculated one from the Open Quantum Materials Database"}, "ground_state": {"method": "r²SCAN", "program": "dft", "energy_above_hull_meV_per_atom": 0, "band_gap_eV": 3.95, "magnetic_order": "none"}, "notes_on_the_results": {"notes": ["Spin–orbit coupling doesn't change the gap in r²SCAN on this structure, and so is taken not to change HSE06's."], "on_the_method": {"known_error": "In our tests on ten ionic halides to which it gave 4 to 6 eV, HSE06 was 1.1 to 2.6 eV narrower than the measured band gap."}}, "run_times": {"this_property": ["HSE06 single point with band energies (7 atoms, 32 k-points, bands at 2 k-points): 11 s on 16 vCPUs (Intel Xeon).", "r²SCAN+SOC single point with band energies (7 atoms, 75 k-points, with a search for the band edges over many further k-points): 6 s on 16 vCPUs (Intel Xeon).", "Together these used 4.5 vCPU-minutes.", "Of these, the runs added for a study of the band edges with spin–orbit coupling (methods run: r²SCAN+SOC) used 96 vCPU-seconds.", "A calculation may also rest on runs that weren't added for it."]}}